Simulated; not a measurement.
{"formula": "ZnIr2S4", "space_group": "Fd-3m", "property": "surface energy and band edges", "of": {"face": "(1 1 1)", "termination": "half a plane of Ir, with Zn at 0.72 Å beneath it as cut"}, "method": {"name": "r²SCAN on a slab, with HSE06 for the band edges that are marked so", "program": "dft", "known_error": "In our tests on ten faces, ionisation energies were on average 0.4 eV off in HSE06 and 0.8 in r²SCAN, and up to 1.1 and 1.7 too low (MgO), and seven faces' affinities 0.3 and 0.4 eV off on average, and up to 0.9 and 1.2; the surface energy is untested."}, "notes": ["The band edges are the crystal's own, and leave out the face's states in the gap.", "The cut leaves half of one plane on each side, and a face that ends in a whole plane can have very different values.", "The cut breaks 6.9 Ir–S (2.37 Å) and 4.6 Zn–S (2.39 Å) bonds per nm², for the two new faces together.", "The slab is bare and stoichiometric. A learned potential (PET-OMat) chose its cut and starting positions, from which r²SCAN relaxed it, with its middle held. A reconstruction may have been missed.", "The values leave out spin–orbit coupling.", "The remaining notes are on the crystal's structure and ground state.", "The gap in r²SCAN is typically 20 to 30% too narrow, by our tests."], "values": {"surface_energy_J_per_m2": 1.18, "ionisation_energy_eV": 4.87, "electron_affinity_eV": 3.61, "ionisation_energy_hse06_eV": 5.18, "electron_affinity_hse06_eV": 3.05, "gap_at_face_eV": 0.19, "empty_surface_states_below_conduction_bottom_eV": 1.08, "tensile_surface_stress_averaged_over_directions_N_per_m": -0.7, "outer_atoms_move_out_from_slab_middle_A": {"Ir": -0.19}}, "structure": {"origin_choice": 2, "cell": {"a": 9.996}, "sites": [["Zn", "8a", 0.125, 0.125, 0.125], ["Ir", "16d", 0.5, 0.5, 0.5], ["S", "32e", 0.2633, 0.2633, 0.2633]], "relaxed_in": "r²SCAN", "starting_structure": "a calculated one from the Open Quantum Materials Database", "slab": {"atoms": 84, "thickness_A": 17.3, "surface_cell": {"a": 7.07, "b": 12.24, "gamma": 90.0}}}, "ground_state": {"method": "r²SCAN", "program": "dft", "energy_above_hull_meV_per_atom": 3, "magnetic_order": "none"}, "notes_on_the_results": {"notes": ["The band edges in HSE06 rest on its gap for the crystal, of 2.13 eV. In our tests on eight semiconductors of Ru or Ir, HSE06's gaps were 0.3 eV wider than measured on average, and r²SCAN's were the nearer in six."]}, "run_times": {"this_property": ["The learned potential PET-OMat, first guess at the structure, which DFT may not use (14 atoms): 10 s on 4 vCPUs (AMD EPYC).", "The learned potential PET-OMat, screening and relaxations of candidate slabs, 3 runs (at most 128 atoms): from 2.3 min (1 face) to 8.4 min (7 faces) on 16 vCPUs (AMD EPYC), summing to 13 min.", "r²SCAN single point, 14 runs (cell with vacuum): from 10 s (56 atoms, 6 k-points) to 4.4 min (140 atoms, 8 k-points) on 16 vCPUs, summing to 21 min.", "r²SCAN single point, 11 runs: from 14 s (14 atoms, 45 k-points) to 4.7 min (14 atoms, 912 k-points) on 4 vCPUs (Intel Xeon), summing to 17 min.", "r²SCAN relaxation in a fixed cell, 7 runs (cell with vacuum): from 30 s (42 atoms, 24 k-points, 6 steps) to 4.9 min (140 atoms, 8 k-points, 6 steps) on 16 vCPUs, summing to 10 min.", "r²SCAN single point with band energies, 3 runs (bands at 14 k-points, cell with vacuum): from 1.8 min (84 atoms, 12 k-points) to 8.9 min (140 atoms, 8 k-points) on 16 vCPUs (Intel Xeon), summing to 14 min.", "r²SCAN single point with band energies, 2 runs (14 atoms, bands at 1 k-point): 10 s (4×4×4 k-mesh) and 10 s (3×3×3 k-mesh) on 4 vCPUs (Intel Xeon).", "HSE06 single point with band energies (14 atoms, 4×4×4 k-mesh, bands at 1 k-point): 28 s on 16 vCPUs (AMD EPYC).", "HSE06 single point, 3 runs (cell with vacuum): from 71 s (42 atoms, 9 k-points) to 11 min (84 atoms, 6 k-points) on 16 vCPUs, summing to 14 min.", "Together these used 21 vCPU-hours.", "These runs were for 5 cuts of its faces together."]}}